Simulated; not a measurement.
{"formula": "NiPt4Zn5", "space_group": "P4/mmm", "property": "plasma frequency and Fermi velocity", "method": {"name": "r²SCAN", "program": "The DFT code and BoltzTraP2 26.3.1", "known_error": "In our tests on 28 metals, its plasma frequencies missed the measured ones by 13% in the median and were mostly too high, most of all in the magnets Fe and FeSn, at 1.7 and 2.6 times the measured."}, "notes": ["BoltzTraP2 interpolated the bands from 162 irreducible k-points. The sums over the Fermi surface are at 300 K, without spin–orbit coupling. The plasma frequency is Drude's, unscreened. All electrons are taken to have one mean free path λ, which isn't calculated. Correlations that make electrons heavier are left out."], "values": {"plasma_frequency_eV": 6.77, "rms_fermi_velocity_1e5_m_per_s": 10.1, "resistivity_times_mean_free_path_1e-16_ohm_m2": 11.6, "lowest_plasma_frequency_eV": 6.53, "highest_plasma_frequency_eV": 7.21, "resistivity_times_mean_free_path_along_best_axis_1e-16_ohm_m2": 10.7, "resistivity_times_mean_free_path_along_worst_axis_1e-16_ohm_m2": 12.2}, "structure": {"cell": {"a": 2.84, "c": 16.915}, "sites": [["Ni", "1a", 0, 0, 0], ["Pt", "2g", 0, 0, 0.1893], ["Pt", "2g", 0, 0, 0.3966], ["Zn", "1d", 0.5, 0.5, 0.5], ["Zn", "2h", 0.5, 0.5, 0.0874], ["Zn", "2h", 0.5, 0.5, 0.2932]], "relaxed_in": "r²SCAN", "starting_structure": "a calculated one from the Alexandria database"}, "ground_state": {"method": "r²SCAN", "program": "dft", "energy_above_hull_meV_per_atom": 14, "magnetic_order": "none"}, "notes_on_the_results": {"notes": ["The plasma frequency is 6.53 eV in the ab plane and 7.21 along c, with a root mean square of 6.77. On their own k-mesh, these sums have 0.23 states per eV and atom at the Fermi level.", "The resistivity times λ is 12.2 × 10⁻¹⁶ Ω m² in the ab plane and 10.7 along c, with a harmonic mean of 11.6."]}, "run_times": {"this_property": ["r²SCAN single point with band energies (10 atoms, 392 k-points, bands at 70 k-points): 23 s on 4 vCPUs (AMD EPYC).", "r²SCAN single point with band energies, 2 runs (10 atoms, 392 k-points): 11 s (bands at 162 k-points) and 17 s (bands at 320 k-points) on 16 vCPUs.", "BoltzTraP2, band interpolation and Boltzmann transport, 2 runs (10 atoms, 12 bands): 16 s (70 irreducible k-points) and 23 s (162 irreducible k-points) on 4 vCPUs (AMD EPYC).", "Together these used 12 vCPU-minutes."]}}